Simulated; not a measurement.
{"material": "amorphous Y₀.₈Sc₀.₂O₁.₀₉N₀.₂₇ on GaN", "family": "amorphous insulators on GaN and silicon carbide", "design": {"channel": "GaN", "host": "Y", "guest": "Sc", "share": 0.2, "nitrogen": 0.2}, "what": "one cell of amorphous Y₀.₈Sc₀.₂O₁.₀₉N₀.₂₇", "formula": "Sc9Y35N12O48", "method": "Quenched from the melt with the learned potential PET-MAD, which also gave the vibrations, and relaxed with its cell in r²SCAN (our DFT code). The gap with vibrations is from one snapshot, so its difference from the gap at rest is noisy. A gap is at Γ. It passes over one filled level for every 20 anions, and up to as many empty ones that are spread over fewer than ten atoms. The optical permittivity is from r²SCAN in VASP.", "check_against_measurements": {"summary": "Barriers for holes were compared with 18 photoemission values from three groups, mostly of simple oxides on GaN. A change of insulator within one group's values was 0.63 eV off, against 1.03 eV for predicting no change, but among the metal oxides alone it was hardly better than predicting no change. Barriers for electrons failed the same check (1.6 eV off, no better than no change), and oxynitrides, the interface's own dipole and the other properties are unchecked.", "properties": {"barrier for holes": {"bar": "missed, with an error in a change of 0.63 eV, where 0.5 was allowed and predicting no change gives 1.03", "least_change_taken_as_resolved": "0.65 eV"}}, "failed": {"barrier for electrons": "an error in a change of 1.63 eV, against a bar of 0.50 and 1.60 for predicting no change"}}, "known_limit": "Against 12 measured cases on GaN and SiC, ten of this method's conduction edges were within about 0.8 eV, as often high as low. MgO's was about 3 eV too low, and that of an oxide of Al and Ti 1.5 eV too high. So a change in the barrier for electrons between insulators was no better than predicting none.", "caveats": ["By our own rule, a cell is partly crystallised if its cations' strongest Bragg peak is over half a perfect crystal's. Glassy ones have 0.15 to 0.4 of it, and some lie between.", "The hybrid's gaps of these glasses can miss those of real films by about 2 eV either way. Silica's is 9.9 eV against a measured 8.9 (Afanas'ev and Stesmans, 2000), and MgO's barriers on GaN are 2.3 eV for holes and 0.1 for electrons, against a measured 1.2 and 2.8 (Supardan and colleagues, 2019)."], "quench_ps": 13.8, "partly_crystallised": false, "density_g_cm3": 4.734, "optical_permittivity_zz": 4.446, "gap_ev": {"r2scan": 3.046, "hse06": 3.786, "dielectric_dependent_pbe0": 4.322, "dielectric_dependent_pbe0_with_vibrations": 4.245}, "cations": {"Sc": {"anions_around": 5.667, "median_bond_angstrom": 2.126}, "Y": {"anions_around": 5.886, "median_bond_angstrom": 2.308}}, "largest_force_left_ev_angstrom": 0.051, "structure_from_learned_potential": {"lattice_angstrom": [[11.609, 0.0, 0.0], [0.0, 11.609, 0.0], [0.0, 0.0, 11.609]], "sites_fractional": [["O", 0.6748, 0.9498, 0.1548], ["Sc", 0.3461, 0.1694, 0.2305], ["Y", 0.4295, 0.7348, 0.8711], ["O", 0.7056, 0.8953, 0.6771], ["Sc", 0.6814, 0.3506, 0.5471], ["Y", 0.1872, 0.2205, 0.811], ["O", 0.7362, 0.0324, 0.4387], ["Sc", 0.6365, 0.1295, 0.1016], ["O", 0.1512, 0.9899, 0.4136], ["O", 0.3823, 0.8612, 0.5182], ["Y", 0.4943, 0.7168, 0.489], ["O", 0.598, 0.3433, 0.3838], ["N", 0.1698, 0.2332, 0.2677], ["O", 0.2832, 0.3557, 0.5427], ["Y", 0.3447, 0.5006, 0.6812], ["Y", 0.0302, 0.8534, 0.4772], ["O", 0.0094, 0.6235, 0.0953], ["O", 0.7239, 0.1873, 0.2308], ["Y", 0.858, 0.5908, 0.5055], ["O", 0.5601, 0.4417, 0.8896], ["O", 0.5101, 0.8959, 0.9803], ["Y", 0.926, 0.4628, 0.007], ["O", 0.1467, 0.7398, 0.3774], ["Y", 0.9979, 0.9358, 0.7397], ["N", 0.877, 0.8622, 0.8732], ["O", 0.1348, 0.7948, 0.9753], ["O", 0.9001, 0.2943, 0.9149], ["O", 0.9286, 0.9966, 0.5789], ["O", 0.8324, 0.337, 0.4197], ["O", 0.0752, 0.476, 0.3971], ["Y", 0.2124, 0.1646, 0.4786], ["Y", 0.6802, 0.0781, 0.7111], ["Y", 0.7947, 0.7352, 0.7618], ["O", 0.4964, 0.075, 0.7378], ["O", 0.0253, 0.5656, 0.8657], ["N", 0.2805, 0.9834, 0.1816], ["O", 0.8732, 0.8483, 0.3555], ["Y", 0.3045, 0.9403, 0.6707], ["O", 0.6123, 0.5687, 0.2172], ["Y", 0.7322, 0.4062, 0.2609], ["Y", 0.8816, 0.1651, 0.5114], ["O", 0.0483, 0.2585, 0.4993], ["O", 0.2027, 0.5709, 0.5824], ["O", 0.514, 0.4077, 0.6151], ["O", 0.0687, 0.0636, 0.8624], ["Y", 0.9099, 0.1037, 0.9595], ["Sc", 0.0065, 0.3054, 0.3334], ["O", 0.3269, 0.9125, 0.8548], ["Y", 0.9588, 0.7995, 0.0378], ["Y", 0.5891, 0.1469, 0.3799], ["Sc", 0.0146, 0.5675, 0.2523], ["O", 0.6038, 0.1875, 0.5676], ["Y", 0.4749, 0.9131, 0.163], ["Y", 0.2903, 0.8692, 0.3534], ["N", 0.2596, 0.1219, 0.6596], ["Y", 0.4208, 0.6025, 0.2097], ["O", 0.3895, 0.5673, 0.414], ["O", 0.2159, 0.557, 0.2264], ["Y", 0.6989, 0.3151, 0.9245], ["Y", 0.1855, 0.6062, 0.9825], ["N", 0.4577, 0.7761, 0.2901], ["N", 0.748, 0.4961, 0.6183], ["O", 0.5038, 0.0951, 0.2058], ["N", 0.967, 0.9897, 0.1093], ["Y", 0.4161, 0.3754, 0.4006], ["Y", 0.0989, 0.0574, 0.2391], ["O", 0.7977, 0.2462, 0.6703], ["O", 0.2642, 0.6274, 0.8098], ["Sc", 0.1982, 0.3868, 0.1755], ["O", 0.531, 0.2311, 0.0007], ["O", 0.079, 0.3419, 0.7241], ["Y", 0.826, 0.0109, 0.26], ["Sc", 0.776, 0.8755, 0.5202], ["Y", 0.4527, 0.0691, 0.9116], ["Sc", 0.1098, 0.4066, 0.5688], ["Y", 0.6457, 0.5772, 0.0174], ["Y", 0.8977, 0.4078, 0.739], ["O", 0.9873, 0.5207, 0.6186], ["O", 0.2904, 0.1446, 0.9617], ["N", 0.9087, 0.7546, 0.6051], ["Y", 0.2013, 0.9685, 0.9884], ["Y", 0.6979, 0.8833, 0.9725], ["O", 0.846, 0.5803, 0.3084], ["N", 0.7462, 0.4161, 0.0724], ["Y", 0.7186, 0.7199, 0.2678], ["N", 0.713, 0.0884, 0.9267], ["N", 0.394, 0.1804, 0.4031], ["O", 0.4699, 0.6507, 0.6781], ["O", 0.0009, 0.4074, 0.1859], ["Sc", 0.2145, 0.587, 0.4098], ["Y", 0.6113, 0.5356, 0.7375], ["O", 0.627, 0.7085, 0.8628], ["O", 0.3752, 0.359, 0.2001], ["O", 0.1368, 0.8442, 0.6553], ["Y", 0.0918, 0.6542, 0.7119], ["O", 0.682, 0.7359, 0.4596], ["O", 0.3487, 0.3363, 0.7933], ["Y", 0.4275, 0.2283, 0.6429], ["Y", 0.4016, 0.3776, 0.9756], ["O", 0.7641, 0.733, 0.0806], ["O", 0.2098, 0.412, 0.0085], ["O", 0.7826, 0.5161, 0.8586], ["O", 0.9488, 0.1354, 0.3305], ["N", 0.419, 0.6076, 0.0178]]}, "structure_after_r2scan": {"lattice_angstrom": [[12.139, -0.35, -0.351], [-0.35, 10.882, -0.284], [-0.351, -0.284, 11.853]], "sites_fractional": [["O", 0.6765, 0.8936, 0.1764], ["Sc", 0.3308, 0.1471, 0.231], ["Y", 0.4372, 0.7203, 0.8831], ["O", 0.6532, 0.8804, 0.6035], ["Sc", 0.6627, 0.3633, 0.5434], ["Y", 0.1988, 0.2141, 0.8043], ["O", 0.7349, 0.0566, 0.4141], ["Sc", 0.6021, 0.1028, 0.0959], ["O", 0.1314, 0.977, 0.4185], ["O", 0.347, 0.8003, 0.5247], ["Y", 0.5186, 0.7396, 0.4851], ["O", 0.5754, 0.3405, 0.3847], ["N", 0.176, 0.2223, 0.271], ["O", 0.2822, 0.3494, 0.5478], ["Y", 0.3245, 0.4801, 0.7104], ["Y", 0.02, 0.8133, 0.4499], ["O", 0.0427, 0.6381, 0.1026], ["O", 0.6839, 0.1927, 0.2335], ["Y", 0.8457, 0.586, 0.5042], ["O", 0.503, 0.5079, 0.9281], ["O", 0.5331, 0.9466, 0.9915], ["Y", 0.95, 0.453, 0.031], ["O", 0.1625, 0.7343, 0.3682], ["Y", 0.9748, 0.9347, 0.7095], ["N", 0.853, 0.8907, 0.8466], ["O", 0.1239, 0.778, 0.917], ["O", 0.9025, 0.2902, 0.9051], ["O", 0.8704, 0.042, 0.6016], ["O", 0.7979, 0.3855, 0.4283], ["O", 0.1256, 0.4832, 0.4033], ["Y", 0.208, 0.1572, 0.4928], ["Y", 0.6929, 0.0828, 0.6604], ["Y", 0.7467, 0.7562, 0.7164], ["O", 0.5536, 0.1127, 0.7601], ["O", 0.9591, 0.5748, 0.8727], ["N", 0.2593, 0.9683, 0.183], ["O", 0.8825, 0.8904, 0.3391], ["Y", 0.2748, 0.8873, 0.6718], ["O", 0.6222, 0.5688, 0.1982], ["Y", 0.7044, 0.3924, 0.2595], ["Y", 0.8723, 0.1967, 0.4878], ["O", 0.0479, 0.2602, 0.499], ["O", 0.2071, 0.589, 0.6093], ["O", 0.5072, 0.3931, 0.6095], ["O", 0.077, 0.0614, 0.843], ["Y", 0.9249, 0.0781, 0.9478], ["Sc", 0.0479, 0.3121, 0.3254], ["O", 0.3436, 0.8907, 0.8444], ["Y", 0.9607, 0.7673, 0.989], ["Y", 0.5685, 0.1284, 0.3686], ["Sc", 0.0745, 0.5939, 0.2651], ["O", 0.5901, 0.177, 0.5494], ["Y", 0.4413, 0.8828, 0.1491], ["Y", 0.298, 0.8957, 0.3675], ["N", 0.2729, 0.0911, 0.6644], ["Y", 0.4356, 0.6052, 0.2252], ["O", 0.4091, 0.5682, 0.4185], ["O", 0.2436, 0.5635, 0.214], ["Y", 0.728, 0.2771, 0.9574], ["Y", 0.2189, 0.6267, 0.0243], ["N", 0.4528, 0.7989, 0.3164], ["N", 0.7257, 0.5425, 0.6397], ["O", 0.4808, 0.0807, 0.2007], ["N", 0.0152, 0.9672, 0.0686], ["Y", 0.4044, 0.3669, 0.4154], ["Y", 0.0824, 0.0312, 0.2406], ["O", 0.7834, 0.2728, 0.6396], ["O", 0.2673, 0.6098, 0.844], ["Sc", 0.2163, 0.384, 0.1702], ["O", 0.544, 0.2265, 0.9956], ["O", 0.1474, 0.3869, 0.733], ["Y", 0.8044, 0.0439, 0.2328], ["Sc", 0.7784, 0.8887, 0.4844], ["Y", 0.4382, 0.0673, 0.883], ["Sc", 0.1071, 0.4252, 0.5708], ["Y", 0.6716, 0.5627, 0.015], ["Y", 0.8607, 0.4331, 0.7521], ["O", 0.9753, 0.5152, 0.6242], ["O", 0.295, 0.1461, 0.9619], ["N", 0.8813, 0.7836, 0.5832], ["Y", 0.1842, 0.9663, 0.9849], ["Y", 0.7056, 0.8769, 0.9846], ["O", 0.9303, 0.6448, 0.3422], ["N", 0.7812, 0.4185, 0.0906], ["Y", 0.764, 0.7333, 0.2497], ["N", 0.7604, 0.0823, 0.0289], ["N", 0.3739, 0.1388, 0.4074], ["O", 0.4528, 0.6377, 0.7058], ["O", 0.044, 0.4125, 0.187], ["Sc", 0.256, 0.6225, 0.4579], ["Y", 0.5826, 0.515, 0.7528], ["O", 0.6352, 0.7132, 0.8653], ["O", 0.3802, 0.3508, 0.201], ["O", 0.1062, 0.8171, 0.6522], ["Y", 0.1002, 0.64, 0.7584], ["O", 0.6973, 0.7235, 0.4177], ["O", 0.3745, 0.306, 0.8003], ["Y", 0.4379, 0.204, 0.6418], ["Y", 0.4031, 0.3534, 0.9869], ["O", 0.7954, 0.7197, 0.0621], ["O", 0.2289, 0.4131, 0.0083], ["O", 0.715, 0.4408, 0.8591], ["O", 0.9428, 0.162, 0.3055], ["N", 0.3914, 0.6994, 0.0653]]}, "run_times": ["r²SCAN and HSE06 on the channel's crystal in our DFT code (4 atoms): 11 s on 16 vCPUs (Intel Xeon).", "melt, quench and vibrations of the glass with PET-MAD, 6 runs (104 atoms): 1,548 to 1,673 s each on 4 vCPUs (AMD EPYC).", "r²SCAN relaxation of the glass in our DFT code, 6 runs (104 atoms): 219 to 1,127 s each on 16 vCPUs (Intel Xeon).", "levels of the glass in our DFT code, once with HSE06 and twice with dielectric-dependent PBE0, 6 runs (104 atoms): 398 to 725 s each on 16 vCPUs (Intel Xeon).", "melt and quench of the insulator on the channel with PET-MAD, 10 runs (283 atoms): 1,204 to 2,532 s each on 16 vCPUs (AMD EPYC).", "r²SCAN relaxation of the stack in our DFT code, 10 runs (373 atoms): 457 to 1,214 s each on 16 vCPUs (Intel Xeon)."]}